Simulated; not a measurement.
{"material": "amorphous In₉₅Sn₅ oxide", "family": "amorphous oxide semiconductors", "design": {"base": "In", "second": "Sn", "second_percent": 5, "third": null, "third_percent": 0, "fourth": null, "fourth_percent": 0}, "nominal_atomic_percent": {"In": 37.62, "O": 60.4, "Sn": 1.98}, "method": "One cell of this glass, which learned potentials quenched from the melt and DFT then relaxed. One cell's values scatter about the glass's. Springs kept the hot anions from pairing. So fast a quench leaves more disorder than a real glass has, and the composition may really crystallise or unmix. VASP then calculated the cells in r²SCAN+rVV10 at one k-point, without spin. A cell counts as relaxed if no force is over 0.15 eV/Å. A learned potential proposes how the ions follow a strain or a field, and directions in which it slides are pinned. That can leave one cell's modulus a fifth too high. The moduli are Voigt's averages, an upper bound. Neighbours are counted within 1.32 times the cation's usual distance to its three nearest anions, and their means are over the cations. The mean bond length averages each kind of bond's median. The formation energy is from the elements' crystals and molecules, whose runs had their own cutoff and k-meshes, with no correction. The electrons' responses are plain r²SCAN's. The spectrum is of independent electrons on a finer mesh, with the empty bands raised by HSE06's shift. Tauc's line is fitted where α is 30,000 to 200,000 per cm, and no gap is given where it ends well below the cells' lowest transitions. The index is at 633 nm, from ε∞ in a finite field, with that spectrum's dispersion.", "check_against_measurements": {"summary": "Against measurements on dense films and bulk glasses of oxides and oxynitrides, this method's mean error, and its root-mean-square error in a change, were: density 1% low and 5% (45 cases); Young's modulus 18% low and 21% (29 cases); index 1% high and 3% (34 cases); dielectric constant κ 3% low and 37% (76 cases); Tauc gap 13% low and 23% (31 cases, and 1 with no value). Over amorphous materials of all sorts, they were 1% high and 2% for 50 bond lengths, and 1% high and 13% for 53 coordination numbers. No formation energy or thermal conductivity was compared.", "properties": {"density": {"bar": "met", "least_change_taken_as_resolved": "12%"}, "Young's modulus": {"bar": "missed, with an error in a change of 21% (23% among films), against a bar of 11% and 64% for predicting no change", "least_change_taken_as_resolved": "26%"}, "refractive index": {"bar": "missed, with an error in a change of 4.1% among films, against a bar of 3.5% and 19% for predicting no change", "least_change_taken_as_resolved": "7%"}, "dielectric constant κ": {"bar": "missed, with an error in a change of 37% (45% among films), against a bar of 15% and 90% for predicting no change", "least_change_taken_as_resolved": "57%"}, "mean bond length": {"bar": "missed, with an error in a change of 2.7% among films, against a bar of 2% and 22% for predicting no change", "least_change_taken_as_resolved": "4%"}, "mean coordination number": {"bar": "missed, with an error in a change of 13% (15% among films), against a bar of 10% and 69% for predicting no change", "least_change_taken_as_resolved": "17%"}}}, "atoms_in_the_cell": {"In": 38, "O": 61, "Sn": 2}, "density_g_per_cm3": 6.78, "youngs_modulus_gpa": 115.581, "mean_coordination": 5.625, "mean_bond_length_angstrom": 2.159, "formation_energy_ev_per_atom": -1.764, "bulk_modulus_gpa": 109.358, "shear_modulus_gpa": 43.653, "failures": [], "structure_from_the_learned_potential": {"cubic_cell_side_angstrom": 11.115, "positions_angstrom": {"In": [[2.278, 2.729, 10.708], [4.65, 0.073, 6.808], [9.894, 0.111, 6.651], [6.236, 5.627, 7.53], [7.471, 1.327, 4.302], [7.968, 5.068, 0.746], [4.696, 2.272, 2.156], [10.03, 1.584, 1.001], [7.362, 10.758, 1.694], [7.432, 10.594, 9.619], [4.393, 11.08, 10.171], [10.038, 9.385, 0.186], [1.709, 1.453, 4.975], [3.993, 3.464, 7.019], [1.682, 9.273, 5.394], [4.596, 8.364, 8.298], [1.669, 7.201, 2.746], [1.878, 0.251, 1.918], [0.211, 5.927, 0.084], [1.2, 5.0, 5.72], [4.957, 8.555, 1.039], [2.681, 5.53, 8.962], [5.481, 3.105, 9.956], [7.452, 7.614, 2.898], [8.402, 7.102, 9.13], [1.64, 11.048, 8.692], [4.856, 5.5, 1.699], [1.997, 8.754, 10.782], [7.367, 1.975, 7.603], [0.519, 8.038, 7.963], [0.355, 2.703, 7.916], [4.5, 9.914, 3.886], [9.799, 4.185, 3.347], [10.086, 10.174, 3.343], [7.409, 9.206, 6.261], [3.939, 6.346, 5.031], [10.185, 7.455, 5.359], [9.291, 4.851, 7.03]], "O": [[2.366, 10.889, 10.818], [8.693, 10.826, 5.007], [1.277, 4.497, 10.234], [8.793, 0.197, 0.006], [5.897, 3.512, 7.917], [3.299, 3.993, 1.334], [6.69, 1.473, 9.488], [5.163, 4.74, 5.721], [0.787, 1.683, 9.597], [8.118, 10.813, 7.62], [3.136, 8.153, 4.299], [1.015, 2.239, 1.288], [0.66, 0.849, 6.912], [5.526, 10.225, 8.517], [0.47, 3.138, 4.044], [2.857, 1.953, 3.165], [10.885, 9.402, 6.408], [11.055, 10.782, 1.415], [5.934, 0.787, 2.956], [7.656, 5.561, 5.962], [10.297, 5.35, 5.052], [1.443, 7.058, 9.572], [4.257, 1.811, 0.126], [6.399, 6.905, 1.077], [0.848, 10.978, 3.978], [6.741, 7.78, 7.743], [2.57, 9.23, 7.633], [3.996, 8.797, 10.294], [0.57, 7.934, 0.919], [2.413, 5.336, 3.925], [2.14, 2.978, 6.298], [5.436, 9.508, 5.751], [4.642, 6.352, 8.752], [5.666, 6.488, 3.766], [0.214, 8.365, 3.775], [9.383, 3.546, 1.342], [3.463, 10.041, 2.077], [9.343, 2.493, 7.226], [7.941, 5.121, 8.726], [2.978, 5.446, 6.844], [6.036, 10.299, 0.16], [0.185, 4.658, 7.57], [3.189, 10.994, 5.282], [6.108, 9.219, 2.724], [5.525, 3.924, 3.016], [3.409, 7.067, 1.479], [8.843, 0.848, 2.676], [3.549, 3.615, 9.172], [0.308, 9.54, 9.516], [9.33, 6.31, 10.939], [8.502, 8.879, 10.024], [8.339, 8.129, 4.757], [0.503, 5.316, 2.118], [8.119, 3.272, 4.42], [1.095, 7.178, 6.092], [6.126, 4.246, 0.373], [9.763, 7.068, 7.529], [6.129, 1.409, 6.012], [8.795, 9.101, 1.994], [8.15, 5.57, 2.875], [3.515, 0.944, 8.344]], "Sn": [[1.77, 3.742, 2.612], [6.75, 4.794, 4.345]]}}, "structure_relaxed_by_dft": {"cubic_cell_side_angstrom": 11.095, "positions_angstrom": {"In": [[2.269, 2.72, 10.691], [4.633, 0.058, 6.797], [9.881, 0.131, 6.646], [6.21, 5.605, 7.527], [7.465, 1.332, 4.291], [7.948, 5.059, 0.728], [4.701, 2.261, 2.153], [10.02, 1.583, 0.966], [7.347, 10.741, 1.686], [7.419, 10.57, 9.596], [4.392, 11.07, 10.148], [10.022, 9.357, 0.185], [1.708, 1.459, 4.977], [3.986, 3.434, 7.003], [1.68, 9.266, 5.384], [4.587, 8.336, 8.294], [1.672, 7.195, 2.747], [1.874, 0.258, 1.914], [0.211, 5.911, 0.087], [1.201, 4.996, 5.716], [4.951, 8.538, 1.029], [2.658, 5.514, 8.936], [5.458, 3.097, 9.933], [7.445, 7.6, 2.88], [8.379, 7.076, 9.123], [1.636, 11.032, 8.687], [4.848, 5.489, 1.68], [1.999, 8.739, 10.787], [7.347, 1.966, 7.585], [0.51, 8.027, 7.957], [0.345, 2.71, 7.94], [4.495, 9.902, 3.872], [9.791, 4.187, 3.322], [10.068, 10.162, 3.34], [7.397, 9.177, 6.26], [3.944, 6.341, 5.028], [10.164, 7.442, 5.345], [9.275, 4.842, 7.011]], "O": [[2.365, 10.88, 10.796], [8.691, 10.823, 4.996], [1.241, 4.466, 10.199], [8.791, 0.203, 11.072], [5.886, 3.498, 7.899], [3.293, 3.993, 1.317], [6.674, 1.468, 9.478], [5.15, 4.701, 5.691], [0.744, 1.666, 9.616], [8.102, 10.793, 7.601], [3.138, 8.14, 4.289], [1.018, 2.241, 1.3], [0.675, 0.86, 6.918], [5.514, 10.206, 8.498], [0.468, 3.129, 4.046], [2.871, 1.961, 3.18], [10.86, 9.396, 6.408], [11.035, 10.76, 1.415], [5.912, 0.771, 2.967], [7.632, 5.552, 5.964], [10.28, 5.341, 5.042], [1.441, 7.045, 9.568], [4.254, 1.804, 0.136], [6.391, 6.896, 1.044], [0.845, 10.968, 3.977], [6.716, 7.757, 7.742], [2.578, 9.222, 7.627], [3.988, 8.777, 10.276], [0.566, 7.917, 0.933], [2.427, 5.321, 3.916], [2.128, 2.989, 6.293], [5.425, 9.474, 5.736], [4.63, 6.325, 8.768], [5.661, 6.48, 3.751], [0.21, 8.356, 3.766], [9.361, 3.542, 1.309], [3.44, 10.005, 2.066], [9.333, 2.484, 7.226], [7.926, 5.089, 8.722], [2.992, 5.449, 6.832], [6.029, 10.276, 0.158], [0.187, 4.661, 7.569], [3.181, 10.975, 5.267], [6.097, 9.198, 2.715], [5.558, 3.91, 2.977], [3.399, 7.051, 1.463], [8.819, 0.865, 2.653], [3.528, 3.601, 9.154], [0.304, 9.52, 9.51], [9.318, 6.309, 10.922], [8.482, 8.856, 10.002], [8.324, 8.131, 4.738], [0.503, 5.302, 2.12], [8.119, 3.273, 4.423], [1.099, 7.171, 6.087], [6.108, 4.25, 0.347], [9.734, 7.053, 7.518], [6.105, 1.399, 5.995], [8.777, 9.086, 1.983], [8.144, 5.561, 2.859], [3.509, 0.97, 8.32]], "Sn": [[1.781, 3.738, 2.618], [6.742, 4.787, 4.336]]}}, "run_times": ["melt and quench on the learned potential PET-MAD-S 1.6 (with VASP's single points, to correct its pressure), 6 runs (101 atoms): 2,292 to 5,019 s each on 16 vCPUs (AMD EPYC, Intel Xeon).", "r²SCAN+rVV10 relaxation in VASP, 6 runs (101 atoms): 557 to 6,739 s each on 16 vCPUs (AMD EPYC, Intel Xeon).", "r²SCAN response to a field in VASP, 4 runs (101 atoms): 1,258 to 3,520 s each on 16 vCPUs (AMD EPYC, Intel Xeon).", "r²SCAN+rVV10 force constants in VASP, 4 runs (101 atoms): 861 to 2,248 s each on 16 vCPUs (AMD EPYC, Intel Xeon).", "r²SCAN+rVV10 elastic constants in VASP, 6 runs (101 atoms): 1,293 to 2,794 s each on 16 vCPUs (AMD EPYC, Intel Xeon).", "HSE06 levels in VASP, 4 runs (101 atoms): 286 to 880 s each on 16 vCPUs (AMD EPYC, Intel Xeon).", "r²SCAN optical spectrum in VASP, 4 runs (101 atoms): 1,101 to 2,159 s each on 16 vCPUs (AMD EPYC, Intel Xeon)."]}